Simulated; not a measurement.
{"formula": "La2RhAu3Al4", "space_group": "P-4m2", "property": "electric field gradients and quadrupole couplings", "method": {"name": "r²SCAN", "program": "dft", "known_error": "These runs use's own PAW data, which differ from the ground state's."}, "notes": ["The gradients are for atoms at rest. Vzz is the tensor's principal value of largest size. A coupling is the size of eQVzz/h, for the isotope's tabulated quadrupole moment Q (Stone, IAEA, INDC(NDS)-0833, 2021). A site's number counts its element's sites in the structure's order.", "Spin–orbit coupling is left out, which can move the gradients at and beside Au. In our tests it moved some heavy elements' by next to nothing, and Bi's in Bi₂Se₃ by over half.", "At La, Rh, Al1, Al2 and Al3, a coarser mesh of k-points may change the gradient by up to a quarter, or by 0.04 × 10²¹ V/m² where it is small."], "caution": "Some of these results are doubtful; see the notes after them.", "structure": {"cell": {"a": 4.402, "c": 10.463}, "sites": [["La", "2g", 0, 0.5, 0.247], ["Rh", "1a", 0, 0, 0], ["Au", "1b", 0.5, 0.5, 0], ["Au", "2g", 0, 0.5, 0.6339], ["Al", "1c", 0.5, 0.5, 0.5], ["Al", "1d", 0, 0, 0.5], ["Al", "2g", 0, 0.5, 0.8801]], "relaxed_in": "r²SCAN", "starting_structure": "a calculated one from the Alexandria database"}, "values": {"sites": {"La": {"Vzz_1e21_V_per_m2": 4.94, "asymmetry": 0.04, "isotope": "139La", "quadrupole_coupling_size_MHz": 24.6, "highest_NQR_line_MHz": 5.28}, "Rh": {"Vzz_1e21_V_per_m2": 0.78, "asymmetry": 0.0}, "Au1": {"Vzz_1e21_V_per_m2": 2.79, "asymmetry": 0.0, "Vzz_axis": "along c", "isotope": "197Au", "quadrupole_coupling_size_MHz": 36.8, "highest_NQR_line_MHz": 18.4}, "Au2": {"Vzz_1e21_V_per_m2": 4.99, "asymmetry": 0.38, "Vzz_axis": "along c (towards a neighbouring Al)", "isotope": "197Au", "quadrupole_coupling_size_MHz": 66.0, "highest_NQR_line_MHz": 33.8}, "Al1": {"Vzz_1e21_V_per_m2": -0.91, "asymmetry": 0.0, "isotope": "27Al", "quadrupole_coupling_size_MHz": 3.22, "highest_NQR_line_MHz": 0.966}, "Al2": {"Vzz_1e21_V_per_m2": -0.87, "asymmetry": 0.0, "isotope": "27Al", "quadrupole_coupling_size_MHz": 3.07, "highest_NQR_line_MHz": 0.92}, "Al3": {"Vzz_1e21_V_per_m2": 0.39, "asymmetry": 0.37, "isotope": "27Al", "quadrupole_coupling_size_MHz": 1.38, "highest_NQR_line_MHz": 0.402}}}, "ground_state": {"method": "r²SCAN", "program": "dft", "energy_above_hull_meV_per_atom": 51, "magnetic_order": "none"}, "notes_on_the_results": {"notes": ["At Au1, a coarser mesh of k-points changes the gradient by 21%.", "By Löwdin's projections in the DFT code, Au1's d orbitals hold 9.54 electrons, and dxy + dx²−y² − (dxz + dyz)/2 − dz² is −0.01, with z along the axis of Vzz; Au2's d orbitals hold 9.52 electrons, and dxy + dx²−y² − (dxz + dyz)/2 − dz² is −0.01, with z along the axis of Vzz. These counts move charge from anions to cations, so they compare only between sites with like neighbours, and to about 0.03 electron. A positive imbalance makes Vzz more positive, but uneven p orbitals, which aren't counted, often outweigh it.", "The gradient at Au1 and Au2 is less sure than the known error says. Those of linear gold(I) were 11 to 38% too small, and those of square-planar gold(III) up to 1.9 mm/s off, most of all where the measured one is near zero."]}, "run_times": {"this_property": ["r²SCAN single point with electric field gradients (10 atoms, 1,960 k-points): 1.8 min on 4 vCPUs (Intel Xeon).", "r²SCAN single point with electric field gradients on a coarser k-mesh as a check (10 atoms, 968 k-points): 89 s on 4 vCPUs (Intel Xeon).", "r²SCAN single point (10 atoms, 432 k-points): 32 s on 4 vCPUs (AMD EPYC).", "Together these used 15 vCPU-minutes."]}}